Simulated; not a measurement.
{"formula": "Ba3CaSb2O9", "space_group": "C2/c", "property": "lattice thermal conductivity", "of": {"temperature_K": 600}, "method": {"name": "the phonons' Boltzmann equation by relaxation times, with three-phonon and isotope scattering, and wave-like tunnelling between branches, on forces from r²SCAN", "program": "The DFT code and phono3py 4.13, with our own scripts for the force constants", "known_error": "In our tests near 300 K, some in PBEsol, crystals that were too anharmonic for this method or had imaginary modes came out at 0.3 to 4 times the measured value."}, "notes": ["An element's sites are numbered in the order in which the structure lists them.", "The values leave out spin–orbit coupling.", "The remaining notes are on the crystal's structure and ground state.", "The gap in r²SCAN is typically 20 to 30% too narrow, by our tests."], "caution": "Some of these results are doubtful; see the notes after them.", "values": {"conductivity_W_per_m_K": null}, "structure": {"cell": {"a": 6.023, "b": 10.402, "c": 14.898, "beta": 92.04}, "sites": [["Ba", "4e", 0, 0.0066, 0.25], ["Ba", "8f", 0.0094, 0.3331, 0.5917], ["Ca", "4a", 0, 0, 0], ["Sb", "8f", 0.0201, 0.3339, 0.1544], ["O", "4e", 0, 0.4803, 0.25], ["O", "8f", 0.0448, 0.1729, 0.0914], ["O", "8f", 0.1939, 0.4111, 0.4285], ["O", "8f", 0.2165, 0.2624, 0.2632], ["O", "8f", 0.2217, 0.0888, 0.8964]], "relaxed_in": "r²SCAN", "starting_structure": "a measured one from the Crystallography Open Database"}, "ground_state": {"method": "r²SCAN", "program": "dft", "energy_above_hull_meV_per_atom": 0, "magnetic_order": "none"}, "notes_on_the_results": {"notes": ["The conductivity isn't settled, since the fitted force constants give imaginary phonons, among them one of 4i cm⁻¹ at Γ, with 91% of its kinetic energy on O (34% on O3 and 23% on O2), which may be the fit's error or a real instability.", "With the imaginary modes simply left out, phono3py gives 1.0 W/(m K) at 600 K, as a mean over directions, with principal values from 0.96 to 1.1. That is by relaxation times and tunnelling, and without four-phonon scattering. It may be far off, and counts as no value. In our test in DFT, five real crystals with modes of up to 110i cm⁻¹ came out at 0.3 to 1.9 times their measured conductivities.", "In its harmonic spectrum, by frozen waves, a mode at Γ or on the zone's boundary is too soft, beside the calculation's noise, to be sure of its frequency or that it's real."]}, "run_times": {"this_property": ["Drawing of randomly displaced supercells: 3 s on 4 vCPUs (AMD EPYC).", "r²SCAN single point, 74 runs: from 9 s (90 atoms, 2 k-points) to 55 s (150 atoms, 6 k-points) on 16 vCPUs, summing to 26 min.", "r²SCAN DFPT permittivity and Born charges with their ground state (30 atoms, 24 k-points, further k-points of its own for the field's response): 40 s on 16 vCPUs (AMD EPYC).", "phono3py, harmonic phonons, after a fit of force constants to given forces (30 atoms, 210 q-points): 4.7 min on 16 vCPUs (Intel Xeon).", "phono3py, phonon Boltzmann transport by relaxation times with three-phonon scattering, after a fit of force constants to given forces (30 atoms, 210 q-points): 10 min on 16 vCPUs (AMD EPYC).", "Together these used 11 vCPU-hours."]}}